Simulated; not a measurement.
{"formula": "Ti2AgAl", "space_group": "P4/mmm", "property": "electric field gradients and quadrupole couplings", "method": {"name": "r²SCAN", "program": "dft", "known_error": "In our tests on 74 crystals, none a known magnet or with a U, 83 quadrupole couplings lay typically 10% from the measured ones, but small ones can be far off, and in four salts with nearly degenerate d orbitals Fe's Mössbauer splittings were mostly 1.6 to 3 times too large."}, "notes": ["The gradients are for atoms at rest. Vzz is the tensor's principal value of largest size. A coupling is the size of eQVzz/h, for the isotope's tabulated quadrupole moment Q (Stone, IAEA, INDC(NDS)-0833, 2021).", "The gradients are those of the magnetic state, whose order, uneven filling of the orbitals or slight distortion can give a site a gradient or an asymmetry that the structure's symmetry forbids. Where it makes a site's atoms differ, the largest is given. An NQR line leaves out the hyperfine field of that order, which would split it.", "The remaining notes are on the crystal's structure and ground state.", "r²SCAN can give a metal moments that are too large, or that the real one lacks, and can choose the wrong order."], "caution": "Some of these results are doubtful; see the notes after them.", "structure": {"cell": {"a": 2.854, "c": 8.147}, "sites": [["Ti", "2g", 0, 0, 0.258], ["Ag", "1c", 0.5, 0.5, 0], ["Al", "1d", 0.5, 0.5, 0.5]], "relaxed_in": "r²SCAN", "starting_structure": "a calculated one from the Alexandria database"}, "values": {"sites": {"Ti": {"Vzz_1e21_V_per_m2": 1.69, "asymmetry": 0.0, "isotope": "49Ti", "quadrupole_coupling_size_MHz": 10.1, "highest_NQR_line_MHz": 2.17}, "Ag": {"Vzz_1e21_V_per_m2": -6.66, "asymmetry": 0.0}, "Al": {"Vzz_1e21_V_per_m2": -2.3, "asymmetry": 0.0, "Vzz_axis": "along c", "isotope": "27Al", "quadrupole_coupling_size_MHz": 8.16, "highest_NQR_line_MHz": 2.45}}}, "ground_state": {"method": "r²SCAN", "program": "dft", "energy_above_hull_meV_per_atom": 51, "magnetic_order": "antiferromagnetic", "kind_of_order_is_decided_in_this_method": false}, "notes_on_the_results": {"notes": ["By Löwdin's projections, Al's p orbital along the axis of Vzz holds 1.03 electrons, and the two across it 0.78 each on average. These counts move charge from anions to cations, so they compare only between sites with like neighbours, and to about 0.03 electron. In our tests such counts followed large changes of a gradient, but not always those of about 10%.", "At Ti and Ag, a coarser mesh of k-points may change the gradient by up to a quarter, or by 0.04 × 10²¹ V/m² where it is small.", "The remaining notes are on the crystal's structure and ground state.", "The magnetic order is undecided, since the lowest states are too close to rank with confidence."]}, "run_times": {"this_property": ["r²SCAN single point with electric field gradients, 2 runs (8 atoms, spin-polarised): 21 s (1,452 k-points) and 34 s (3,072 k-points) on 16 vCPUs (AMD EPYC).", "r²SCAN single point (8 atoms, 1,568 k-points, spin-polarised): 32 s on 16 vCPUs (AMD EPYC).", "Together these used 23 vCPU-minutes."]}}